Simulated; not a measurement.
{"formula": "CoPtP", "space_group": "F-43m", "property": "band gap", "method": {"name": "HSE06, without phonons or spin–orbit coupling", "program": "dft", "known_error": "In our tests HSE06 closed several narrow gaps, of up to 0.3 eV, and an optical one of 0.75 eV. A zero can also be false where the real crystal has a lower symmetry."}, "notes": ["The run keeps the crystal's symmetry, so it could miss a gap that needs orbitals or charges to order.", "The remaining notes are on the crystal's structure and ground state.", "r²SCAN puts the magnetic metals Cr, Fe and Co too low in energy beside many of their compounds, so one that has been made can seem unstable, most of all where that element is among its competing phases.", "r²SCAN can give a metal moments that are too large, or that the real one lacks, and can choose the wrong order."], "caution": "The crystal's structure or ground state is in some doubt; see the notes after the results.", "structure": {"cell": {"a": 5.448}, "sites": [["Co", "4a", 0, 0, 0], ["Pt", "4b", 0.5, 0.5, 0.5], ["P", "4c", 0.25, 0.25, 0.25]], "relaxed_in": "r²SCAN", "starting_structure": "a calculated one from the Alexandria database"}, "values": {"band_gap_eV": 0.0}, "ground_state": {"method": "r²SCAN", "program": "dft", "energy_above_hull_meV_per_atom": 64, "band_gap_eV": 0.0, "band_gap_with_spin_orbit_eV": 0.0, "magnetic_order": "antiferromagnetic"}, "notes_on_the_results": {"notes": ["The remaining notes are on the crystal's structure and ground state.", "Another structure of this formula, one built by analogy with a form of CoPdP, in space group P4/nmm, lies 14 meV per atom below the crystal."]}, "run_times": {"this_property": ["HSE06 single point with band energies (6 atoms, 245 k-points, bands at 6 k-points, spin-polarised): 49 s on 16 vCPUs (Intel Xeon).", "HSE06 single point (6 atoms, 245 k-points, spin-polarised): 25 s on 16 vCPUs (Intel Xeon).", "Together these used 20 vCPU-minutes."]}}